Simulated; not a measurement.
{"formula": "Ba2SeO5", "space_group": "I4mm", "property": "orbital make-up of the electronic states", "method": {"name": "r²SCAN, with Löwdin's projections of the states", "program": "our DFT code", "known_error": "In our tests on 61 crystals, our DFT code and VASP agreed within 0.05 eV on a centre and 1 point on a share nine times in ten, but another choice of orbitals often changes a share by 10 to 60% of itself, and typically moves a centre by 0.1 eV, or by 0.3 for an early metal's d and 0.7 for a metal's p."}, "notes": ["Our DFT code projects the states on free atoms' orbitals, made orthogonal by Löwdin's method, and our own script averages over energy, so counts and shares are approximate.", "A shell's centre is the mean energy of the middle 80% of its filled states, over all its element's atoms, and its marks are the means around their 10% and 90% points. Its count includes its share of the bonds, so a formally empty shell has one too.", "What a shell has below the lowest energy that is counted, as in the 2s bands of N, O and F, is left out, so its count can be short.", "Energies are from the valence-band top, and states are counted down to −12 eV, or −17 for Ba 5p. A shell may have gaps between its marks, so its centre is a mean and needn't be a level. Weight in a distant band can pull a mark far out, and the centre too.", "The shares of the highest filled and the lowest empty state are means over any states that are degenerate with them. Those within 0.3 eV can differ, since a flatter band nearby can outweigh that state.", "The empty d shell of Ba is projected on for the shares, and not for the counts.", "The d shell of Ba is wide enough to take in part of the neighbours' states, so its weight in the filled states can be too high.", "These states are calculated without spin–orbit coupling, which would split Ba 5p and Se 4p.", "The remaining notes are on the crystal's structure and ground state.", "The gap in r²SCAN is typically 20 to 30% too narrow, by our tests."], "caution": "Some of these results are doubtful; see the notes after them.", "structure": {"cell": {"a": 5.99, "c": 7.648}, "sites": [["Ba", "4b", 0, 0.5, 0], ["Se", "2a", 0, 0, 0.2294], ["O", "2a", 0, 0, 0.0107], ["O", "8c", 0.2044, 0.2044, 0.2781]], "relaxed_in": "r²SCAN", "starting_structure": "a calculated one from the Alexandria database"}, "values": {"filled_shells": {"Ba 5p": {"electrons_per_atom": 5.9, "centre_eV": -10.86, "lower_mark_eV": -11.3, "upper_mark_eV": -9.8}, "Se 4p": {"electrons_per_atom": 1.4, "centre_eV": -5.61, "lower_mark_eV": -6.0, "upper_mark_eV": -5.4}, "O 2p": {"electrons_per_atom": 5.1, "centre_eV": -2.21, "lower_mark_eV": -6.0, "upper_mark_eV": -0.7}}, "shares_within_0.3_eV_of_the_valence_band_top_percent": {"O 2p": 95, "Ba 5d": 4, "the rest": 2}, "shares_within_0.3_eV_of_the_conduction_band_bottom_percent": {"O 2p": 39, "Ba 5d": 8, "Se 4p": 6, "the rest": 48}, "shares_of_the_highest_filled_state_percent": {"O 2p": 98, "Ba 5d": 1, "the rest": 1}, "shares_of_the_lowest_empty_state_percent": {"O 2p": 36, "Ba 5d": 7, "Se 4p": 5, "the rest": 52}}, "ground_state": {"method": "r²SCAN", "program": "our DFT code", "energy_above_hull_meV_per_atom": 28, "magnetic_order": "none"}, "notes_on_the_results": {"notes": ["The highest energy at which Ba 5p holds most of the states is −10.37 eV, and the next band begins 0.35 eV above that.", "The rest of the states lies in shells that aren't named, such as most elements' outer s, or in no orbital, as between the atoms. At the conduction-band bottom it is so large that the named shells are a poor description. Most metals' empty p shells aren't projected on, so their neighbours' counts and shares take in part of that weight."]}, "run_times": {"this_property": ["Our DFT code, r²SCAN single point with density of states, 2 runs (8 atoms, 6×6×6 k-mesh, 13×13×13 k-mesh for the density of states): 14 to 16 s each on 16 vCPUs (AMD EPYC).", "Of these, the runs added for the analysis of the shells (methods run: r²SCAN) used 4.3 vCPU-minutes.", "Of these, the runs added for the analysis of the band edges (methods run: r²SCAN) used 3.7 vCPU-minutes.", "A calculation may also rest on runs that weren't added for it."]}}